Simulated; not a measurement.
{"formula": "K4AuHCl2", "space_group": "P2/m", "property": "effective masses", "method": {"name": "r²SCAN+rVV10 without spin–orbit coupling or phonons, as the bare bands' conductivity masses, averaged over each edge's carriers at 300 K", "program": "The DFT code and BoltzTraP2 26.3.1", "known_error": "We have no test on bands as narrow as its holes', whose masses depend strongly on the functional, and whose real carriers often hop as small polarons, while in our tests the electrons' masses of 12 semiconductors were 8% off HSE06's."}, "notes": ["A carrier's mass is the harmonic mean over directions.", "The distance to the next band is the least at one k-point, among the states within 0.1 eV of the edge.", "Spin–orbit coupling on its heavy atoms can change the masses markedly.", "Values are capped at 50 mₑ. A heavier mass is only rough, and the interpolation's noise can make it far too light.", "Coordinates of k are in the reciprocal axes of the conventional cell.", "The remaining notes are on the crystal's structure and ground state.", "In our tests on compounds of Rh, Ir, Pd, Pt or Au with oxygen or a halogen, the gap in r²SCAN+rVV10 was typically 30 to 50% narrower than HSE06's, which may itself be too wide.", "With spin–orbit coupling a gap in r²SCAN+rVV10 is usually too narrow, so it needn't be nearer the real one than the gap without."], "structure": {"cell": {"a": 7.661, "b": 4.377, "c": 7.672, "beta": 109.09}, "sites": [["K", "2m", 0.2441, 0, 0.7347], ["K", "2n", 0.2546, 0.5, 0.2665], ["Au", "1a", 0, 0, 0], ["H", "1f", 0, 0.5, 0.5], ["Cl", "1e", 0.5, 0.5, 0], ["Cl", "1g", 0.5, 0, 0.5]], "relaxed_in": "r²SCAN+rVV10", "starting_structure": "a calculated one from the Alexandria database"}, "values": {"electron_mass_mₑ": 0.57, "electron_masses_by_direction_mₑ": {"along b": 0.27, "along [10−1]": 1.0, "along [101]": 1.6}, "electron_density_of_states_mass_mₑ": 0.73, "effective_density_of_conduction_states_at_300_K_per_cm3": 1.6e+19, "conduction_bottom_at": "zone-boundary point k = (0, 0.5, 0.5)", "distance_to_the_next_conduction_band_eV": 0.64, "hole_mass_mₑ": 7.7, "hole_masses_by_direction_mₑ": {"along b": 3.3, "at 2° from c": 12, "at 2° from the normal to the bc plane": "over 50"}, "hole_density_of_states_mass_mₑ": 8.8, "effective_density_of_valence_states_at_300_K_per_cm3": 6.5e+20, "valence_top_at": "zone-boundary point k = (0, 0.5, 0.5)", "distance_to_the_next_valence_band_eV": 0.51}, "ground_state": {"method": "r²SCAN+rVV10", "program": "dft", "energy_above_hull_meV_per_atom": 67, "magnetic_order": "none"}, "notes_on_the_results": {"notes": ["Holes, whose edge lies at the zone-boundary point k = (0, 0.5, 0.5): 3.32 mₑ along b, 12.1 at 2° from c and 200 at 2° from the normal to the bc plane, with a harmonic mean of 7.72. Their density-of-states mass, with all bands and valleys, is 8.76 mₑ. At the edge's own wavevector, the next band lies 0.54 eV lower. Among the states within 0.1 eV of the edge, that vertical distance falls to about 0.51 eV."]}, "run_times": {"this_property": ["r²SCAN+rVV10 single point with band energies, 5 runs (8 atoms, 36 k-points): from 8 s (bands at 258 k-points) to 11 s (bands at 320 k-points) on 16 vCPUs (Intel Xeon), summing to 49 s.", "r²SCAN+rVV10 single point with band energies (8 atoms, 36 k-points, bands at 12 k-points): 12 s on 4 vCPUs (Intel Xeon).", "BoltzTraP2, band interpolation and Boltzmann transport (8 atoms, 3 bands, 588 irreducible k-points): 22 s on 4 vCPUs (AMD EPYC).", "Together these used 15 vCPU-minutes."]}}